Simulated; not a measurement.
{"formula": "Cs2BeSe2", "space_group": "Cmmm", "property": "Bader charges", "method": {"name": "r²SCAN+rVV10, with Bader's analysis of the density", "program": "our DFT code", "known_error": "In our tests on over 100 crystals, our DFT code's and VASP's mean charges of an element differed by 0.01 e in the median, and by about 0.3 e at most, in perchlorates, where our DFT code's match a calculation with all the electrons."}, "notes": ["A Bader charge is not an oxidation state: in a salt it's usually smaller, and in an alloy it also counts how the atoms share the space.", "Our own script averages the atoms' charges, and gives any maximum of the density on a bond between two like atoms of a non-metal or metalloid to those atoms.", "The remaining notes are on the crystal's structure and ground state.", "The gap in r²SCAN+rVV10 is typically 20 to 30% too narrow, by our tests."], "structure": {"cell": {"a": 8.066, "b": 9.49, "c": 4.622}, "sites": [["Cs", "4i", 0, 0.2164, 0], ["Be", "2c", 0.5, 0, 0.5], ["Se", "4h", 0.2552, 0, 0.5]], "relaxed_in": "r²SCAN+rVV10", "starting_structure": "a calculated one, made by putting other elements into a structure from the Materials Project or the Crystallography Open Database and relaxing it with the learned potential PET-OMat"}, "values": {"mean_charges_e": {"Cs": 0.79, "Be": 1.58, "Se": -1.58}, "mean_basin_volumes_Å3": {"Cs": 38.3, "Be": 3.4, "Se": 48.5}}, "ground_state": {"method": "r²SCAN+rVV10", "program": "our DFT code", "energy_above_hull_meV_per_atom": 84, "magnetic_order": "none"}, "notes_on_the_results": {"notes": ["The remaining notes are on the crystal's structure and ground state.", "The crystal's relaxation began in space group Pbam with 10 atoms in the primitive cell, and ended within 0.03 Å of the higher symmetry of space group Cmmm.", "The crystal lies 84 meV per atom above another structure of this formula, one built by analogy with a form of Cs₂BeO₂, in space group P2_1/c."]}, "run_times": {"this_property": ["Our DFT code, r²SCAN+rVV10 single point with Bader charges (5 atoms, 200 k-points): 27 s on 4 vCPUs (Intel Xeon)."]}}